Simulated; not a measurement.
{"series": "on Ge(100)-(2×1), with one SH and one H on each dimer, and every SH on the same side of the row: TiL₄ binds at S–H and loses L as HL", "what_changes": "the ligand L", "about": "These values are gathered from the members' own records, and the series may have further members that aren't given here. A pair of members is compared in the methods that have both. The methods disagree on it if two put it in opposite orders, each by more than any stated margin, and it's otherwise too close to tell if one is within that margin. Signs are counted likewise. A percentage is null where the mean size is within the margin. Agreement between methods doesn't show that they're right.", "quantities": [{"quantity": "the adsorption energy, in eV", "methods_and_checks": ["Plane-wave PAW DFT on slabs in the DFT code, with no zero-point terms. A learned potential proposed the structures, r²SCAN+rVV10 converged them, and any other method is a single point on those. This sort of step missed our check against measurements. Against 4 measured apparent activation energies, of silanes with silica's OH and of water with Al–CH₃, with zero-point terms added, r²SCAN+rVV10 was off by 0.27 eV on average (31% of their mean size), and too low in 2. On the same structures the error was 0.26 eV (30%) in HSE06-D3(BJ), 0.28 eV (33%) in rev-vdW-DF2, 0.48 eV (56%) in RPBE. Of 5 differences over 0.3 eV between those cases, r²SCAN+rVV10 had the right sign in 3, and was off by 0.45 eV (55%) on average. One reference was measured in supercritical CO₂, and one is our slope through two measured rates. No barrier of a metal precursor, or on a nitride, was checked. As a rough test of energies, one molecule's ligand exchanges in r²SCAN+rVV10 released this share of a whole cycle's measured heat, which includes the film's condensation: 72% for Al₂O₃. RPBE has no dispersion term, so can put a state that dispersion binds, as it does a large adsorbed molecule, far too high. The methods' agreement is therefore also counted without it. A value “on a cluster” is a hybrid's on the slab, corrected to the named method on a cluster that is cut from it, and so isn't independent of that hybrid's."], "members": [{"member": "Cl", "r²SCAN+rVV10": -0.48, "HSE06-D3(BJ)": -0.67, "rev-vdW-DF2": -0.38, "RPBE": 0.79, "ωB97M-V on a cluster": -0.6}, {"member": "NMe₂", "r²SCAN+rVV10": -0.76, "HSE06-D3(BJ)": -0.84, "rev-vdW-DF2": -0.63, "RPBE": 0.68, "ωB97M-V on a cluster": -0.83}], "agreement": {"margin": 0.03, "all methods but RPBE and ωB97M-V on a cluster": {"on_each_member's_sign": {"agree": 2, "disagree": 0}, "on_each_pair's_order": {"agree": 1, "disagree": 0}}, "all methods": {"on_each_member's_sign": {"agree": 0, "disagree": 2}, "on_each_pair's_order": {"agree": 1, "disagree": 0}}, "HSE06-D3(BJ) against r²SCAN+rVV10": {"on_each_member's_sign": {"agree": 2, "disagree": 0}, "on_each_pair's_order": {"agree": 1, "disagree": 0}, "mean_difference": -0.135, "mean_absolute_difference_as_percent_of_the_mean_size": 21.8, "mean_absolute_difference_in_changes_between_members_as_percent_of_their_mean_size": 39.3}, "rev-vdW-DF2 against r²SCAN+rVV10": {"on_each_member's_sign": {"agree": 2, "disagree": 0}, "on_each_pair's_order": {"agree": 1, "disagree": 0}, "mean_difference": 0.115, "mean_absolute_difference_as_percent_of_the_mean_size": 18.5, "mean_absolute_difference_in_changes_between_members_as_percent_of_their_mean_size": 10.7}, "RPBE against r²SCAN+rVV10": {"on_each_member's_sign": {"agree": 0, "disagree": 2}, "on_each_pair's_order": {"agree": 1, "disagree": 0}, "mean_difference": 1.35, "mean_absolute_difference_as_percent_of_the_mean_size": 218.5, "mean_absolute_difference_in_changes_between_members_as_percent_of_their_mean_size": 60.7}, "ωB97M-V on a cluster against r²SCAN+rVV10": {"on_each_member's_sign": {"agree": 2, "disagree": 0}, "on_each_pair's_order": {"agree": 1, "disagree": 0}, "mean_difference": -0.095, "mean_absolute_difference_as_percent_of_the_mean_size": 15.3, "mean_absolute_difference_in_changes_between_members_as_percent_of_their_mean_size": 17.9}}}, {"quantity": "the reaction energy, in eV", "methods_and_checks": ["Plane-wave PAW DFT on slabs in the DFT code, with no zero-point terms. A learned potential proposed the structures, r²SCAN+rVV10 converged them, and any other method is a single point on those. This sort of step missed our check against measurements. Against 4 measured apparent activation energies, of silanes with silica's OH and of water with Al–CH₃, with zero-point terms added, r²SCAN+rVV10 was off by 0.27 eV on average (31% of their mean size), and too low in 2. On the same structures the error was 0.26 eV (30%) in HSE06-D3(BJ), 0.28 eV (33%) in rev-vdW-DF2, 0.48 eV (56%) in RPBE. Of 5 differences over 0.3 eV between those cases, r²SCAN+rVV10 had the right sign in 3, and was off by 0.45 eV (55%) on average. One reference was measured in supercritical CO₂, and one is our slope through two measured rates. No barrier of a metal precursor, or on a nitride, was checked. As a rough test of energies, one molecule's ligand exchanges in r²SCAN+rVV10 released this share of a whole cycle's measured heat, which includes the film's condensation: 72% for Al₂O₃. RPBE has no dispersion term, so can put a state that dispersion binds, as it does a large adsorbed molecule, far too high. The methods' agreement is therefore also counted without it. A value “on a cluster” is a hybrid's on the slab, corrected to the named method on a cluster that is cut from it, and so isn't independent of that hybrid's."], "members": [{"member": "Cl", "r²SCAN+rVV10": 0.15, "HSE06-D3(BJ)": -0.07, "rev-vdW-DF2": 0.15, "RPBE": 0.7}, {"member": "NMe₂", "r²SCAN+rVV10": -1.14, "HSE06-D3(BJ)": -1.29, "rev-vdW-DF2": -1.03, "RPBE": -0.31}], "agreement": {"margin": 0.03, "all methods but RPBE": {"on_each_member's_sign": {"agree": 1, "disagree": 1}, "on_each_pair's_order": {"agree": 1, "disagree": 0}}, "all methods": {"on_each_member's_sign": {"agree": 1, "disagree": 1}, "on_each_pair's_order": {"agree": 1, "disagree": 0}}, "HSE06-D3(BJ) against r²SCAN+rVV10": {"on_each_member's_sign": {"agree": 1, "disagree": 1}, "on_each_pair's_order": {"agree": 1, "disagree": 0}, "mean_difference": -0.185, "mean_absolute_difference_as_percent_of_the_mean_size": 28.7, "mean_absolute_difference_in_changes_between_members_as_percent_of_their_mean_size": 5.4}, "rev-vdW-DF2 against r²SCAN+rVV10": {"on_each_member's_sign": {"agree": 2, "disagree": 0}, "on_each_pair's_order": {"agree": 1, "disagree": 0}, "mean_difference": 0.055, "mean_absolute_difference_as_percent_of_the_mean_size": 8.5, "mean_absolute_difference_in_changes_between_members_as_percent_of_their_mean_size": 8.5}, "RPBE against r²SCAN+rVV10": {"on_each_member's_sign": {"agree": 2, "disagree": 0}, "on_each_pair's_order": {"agree": 1, "disagree": 0}, "mean_difference": 0.69, "mean_absolute_difference_as_percent_of_the_mean_size": 107.0, "mean_absolute_difference_in_changes_between_members_as_percent_of_their_mean_size": 21.7}}}]}